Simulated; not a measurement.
{"formula": "YAgSi", "space_group": "P-62m", "property": "surface energy and work function", "of": {"face": "(1 0 -1 0)", "terminations": ["half a plane of Ag, with Si at 0.51 Å beneath it as cut", "half a plane of Ag, with YAgSi at 1.52 Å beneath it as cut"]}, "method": {"name": "r²SCAN on a slab", "program": "dft", "known_error": "In our r²SCAN tests, work functions were 0.2 eV too low on average and up to 0.7 (37 faces of 16 crystals), and five elements' mean surface energies within 21% of measurement; compounds' are untested."}, "notes": ["The surface stress is rough: in our test on one face of a metal, it went from 0.8 to 1.9 N/m with the mesh and the thickness.", "The cut leaves half of one plane on each side, and a face that ends in a whole plane can have very different values.", "The cut breaks 16.9 Y–Ag (3.14 to 3.31 Å), 10.2 Ag–Si (2.69 to 2.74 Å), 10.2 Y–Si (2.94 to 2.98 Å), 6.8 Y–Y (3.66 Å) and 3.4 Ag–Ag (3.05 Å) bonds per nm², for the two new faces together.", "The slab's two sides differ, so its energy and stress are their means, and any pair of numbers is in the order of the terminations.", "The slab is bare and stoichiometric. A learned potential (PET-OMat) chose its cut and starting positions, from which r²SCAN relaxed it, with its middle held. A reconstruction may have been missed, and no other thickness was tried."], "values": {"mean_surface_energy_J_per_m2": 1.52, "work_function_eV": [4.06, 3.7], "mean_tensile_surface_stress_averaged_over_directions_N_per_m": 0.7, "outer_atoms_move_out_from_slab_middle_A": [{"Ag": -0.23}, {"Ag": -0.28}]}, "structure": {"cell": {"a": 7.041, "c": 4.191}, "sites": [["Y", "3f", 0.4173, 0, 0], ["Ag", "3g", 0.7503, 0, 0.5], ["Si", "1a", 0, 0, 0], ["Si", "2d", "1/3", "2/3", 0.5]], "relaxed_in": "r²SCAN", "starting_structure": "a calculated one from the Materials Project", "slab": {"atoms": 54, "thickness_A": 18.3, "surface_cell": {"a": 7.04, "b": 8.38, "gamma": 90.0}}}, "ground_state": {"method": "r²SCAN", "program": "dft", "energy_above_hull_meV_per_atom": 0, "magnetic_order": "none"}, "notes_on_the_results": {"notes": ["Another cut of this face gives 1.5 J/m², as the mean of its two sides.", "Another cut of this face gives 1.49 J/m²."]}, "run_times": {"this_property": ["The learned potential PET-OMat, first guess at the structure, which DFT may not use (9 atoms): 9 s on 4 vCPUs (AMD EPYC).", "The learned potential PET-OMat, screening and relaxations of candidate slabs, 3 runs (at most 112 atoms): from 22 s (1 face) to 3.6 min (11 faces) on 16 vCPUs (AMD EPYC), summing to 4.7 min.", "r²SCAN relaxation in a fixed cell, 5 runs (cell with vacuum): from 33 s (27 atoms, 36 k-points, 5 steps) to 3.0 min (54 atoms, 30 k-points, 5 steps) on 16 vCPUs (AMD EPYC), summing to 8.3 min.", "r²SCAN single point, 6 runs: from 25 s (27 atoms, 64 k-points, cell with vacuum) to 3.5 min (54 atoms, 56 k-points, cell with vacuum) on 16 vCPUs (AMD EPYC), summing to 9.3 min.", "r²SCAN single point, 3 runs (9 atoms): from 23 s (1,024 k-points) to 1.9 min (1,225 k-points) on 4 vCPUs (AMD EPYC), summing to 3.5 min.", "Together these used 6.2 vCPU-hours.", "These runs were for 5 cuts of its faces together."]}}